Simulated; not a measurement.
{"formula": "Mg3ZnO4", "space_group": "P4/mmm", "property": "point defect", "of": {"defect": "N on O's site", "site": ["O", "1d", 0.5, 0.5, 0.5]}, "method": {"name": "r²SCAN supercell at one k-point, searched from several starting structures in PBEsol, relaxed in VASP, given its energies by single points in our DFT code, corrected for its size, and set against HSE06's band edges", "program": "VASP 6.6.1 for the supercells' structures, with our DFT code for their energies, our DFT code for the band edges and the permittivity, and pydefect 0.10.1 for the correction", "known_error": "Twenty-four acceptors' levels were 0.26 eV from measured ones on average, and mostly too deep; formation energies were 0.5 eV off for Schottky and Frenkel pairs, nearly all in halides, and a like calculation of neutral oxygen vacancies was 0.8 eV off. All those tests but the oxygen vacancies' had VASP's energies for the supercells, and not our DFT code's. The cells weren't relaxed again in our DFT code, which would usually change the energies only slightly. A capture's relaxation and emission peak are more sensitive to that."}, "notes": ["Each charge's spin was chosen at a k-point that splits degenerate levels, and in PBEsol unless another came close there, so a higher one may be the true one. Only the nearest neighbours are listed, so longer bonds may be left out. HSE06 often makes so wide a gap too narrow, by a few tenths of an eV or, in the widest, by over 2 eV, so levels may lie further from one edge or both than is given, and one just inside the true gap may be missed. The edges' error also passes into the formation energies of charged states, and of those with a shallow or localised carrier.", "The remaining notes are on the crystal's structure and ground state.", "The gap in r²SCAN is typically 20 to 30% too narrow, by our tests."], "caution": "Some of these results are doubtful; see the notes after them.", "values": {"host_band_gap_eV": 4.52, "stable_charges": null, "transition_levels": [{"charges": "+1/0", "above_valence_band_eV": null, "below_conduction_band_eV": null}, {"charges": "0/-1", "above_valence_band_eV": null, "below_conduction_band_eV": null}], "formation_energy_with_fermi_level_at_valence_band_top_eV": {"+1": null, "0": 2.89, "-1": 4.49}, "formation_energy_with_fermi_level_in_mid_gap_eV": 2.23, "growth_for_these_energies": {"favours_the_defect": "most", "chemical_potentials_from_elements_at_0_K_eV": {"N": -1.03, "O": -3.27}, "in_equilibrium_with": ["the phases into which the crystal would decompose, in its place", "N₂ gas at 1000 K and 1 bar", "elemental Zn", "solid ZnO from the Materials Project"]}, "unpaired_electrons": {"+1": null, "0": 1, "-1": 0}, "capture_of_a_carrier": {"charge_before": 0, "captures": "electron", "zero_phonon_line_eV": 2.92, "relaxation_energy_eV": 0.88, "mean_phonon_energy_meV": 65, "huang_rhys_factor": null, "classical_barrier_to_nonradiative_capture_eV": null, "emission_peak_if_radiative_eV": 2.04, "emission_width_at_300_K_eV": 0.61}}, "structure": {"cell": {"a": 2.987, "c": 8.439}, "sites": [["Mg", "1a", 0, 0, 0], ["Mg", "2h", 0.5, 0.5, 0.2505], ["Zn", "1b", 0, 0, 0.5], ["O", "1c", 0.5, 0.5, 0], ["O", "1d", 0.5, 0.5, 0.5], ["O", "2g", 0, 0, 0.2476]], "relaxed_in": "r²SCAN", "starting_structure": "a calculated one from the Alexandria database"}, "ground_state": {"method": "r²SCAN", "program": "our DFT code", "energy_above_hull_meV_per_atom": 24, "magnetic_order": "none"}, "notes_on_the_results": {"notes": ["Charges from +1 to −1 were calculated, in a supercell of 96 atoms whose images lie 10.3 Å apart. There, at one mean-value k-point, away from Γ, VASP relaxed eleven defect structures with PBEsol, and then, with r²SCAN, the best at each charge that the defect held. A relaxation stops, often at its first step in the second functional, once it is predicted to gain under 4 meV more in the first or 8 meV in the second, and that gain is counted. One that runs out of steps may have up to 50 meV left. The size correction (after Kumagai and Oba) uses a static permittivity of 11.9 to 12.4 by axis. Of three sites it is on the one that is lowest at a charge of −1, by 0.73 and 1.16 eV in PBEsol. Its other charges were started only there, and on another site its levels may differ.", "Aligned by the mean electrostatic potential, HSE06's valence-band top lies 1.00 eV below r²SCAN's, and its conduction-band bottom 0.18 eV above r²SCAN's, whose gap is 3.35 eV with the supercell's settings. Unless it is said below, a deep level stays put while those edges move, so its depth changes by that edge's shift.", "The formation energies and levels are from single points in our DFT code with r²SCAN, at the same k-point, on the structures that VASP relaxed: the perfect cell's and the defect's at charges of +1, 0 and −1, and also as the trapped hole distorts it. The elements' energies are our DFT code's too, as the chemical potentials are. The structures, the spins, the orbitals that decide which states count and the relaxation that follows a capture are VASP's. So are r²SCAN's own gap and band edges above.", "At a charge of −1, it has 4 Zn at 2.02 Å and 2 Mg at 2.11 Å, where O had 2 Mg at 2.11 Å and 4 Zn at 2.11 Å. At a charge of 0, with one unpaired electron and 43% of the atoms' spin on one N, it has 4 Zn at 2.08 Å and 2 Mg at 2.14 Å, where O had 2 Mg at 2.11 Å and 4 Zn at 2.11 Å. At a charge of +1, with two unpaired electrons and 41% of the atoms' spin on one N, it has 4 Zn at 2.13 Å and 2 Mg at 2.17 Å, where O had 2 Mg at 2.11 Å and 4 Zn at 2.11 Å.", "These energies put the crystal 24 meV per atom above its competing phases of other formulas, which is within the functional's error, so it is taken as level with them, which narrows the chemical potentials' range or fixes them.", "At a charge of 0 the defect can capture an electron from the conduction-band bottom, which frees 2.92 eV. The atoms then move, by 1.3 amu^½ Å in mass-weighted distance, and give 0.88 eV to phonons, so the emission peaks at 2.04 eV. Of that relaxation, 0.43 eV is the correction for the cell's size, mostly for the ions' polarisation beyond it. The motion and its forces are only those within the cell. By the forces that set off that motion, the phonons' mean energy is 65 meV. That makes the band 0.56 eV wide at half its height in the cold, and 0.61 eV at 300 K. The classical barrier to capture and the Huang–Rhys factor are too sensitive to the small forces that were left on the initial structure to be given. Any error in HSE06's gap passes into these energies. Stiff modes rule the phonons' mean energy, so a Huang–Rhys factor made from it would be a lower bound. In our tests in GaN, this method's emission peaks were 0.15 to 0.9 eV too low.", "N₂ and O₂ are taken as no richer than at 1000 K and 1 bar, and all else is at 0 K. With the Fermi level less than 0.03 eV below the conduction-band bottom its energy is below zero, so it would form until it had pushed the Fermi level back.", "Another form of this crystal is 2 meV per atom lower, so this one may be unstable to a distortion that this supercell can't hold.", "With two or more holes, this defect may have a lower structure than the search found, since the atoms around it can then bond or move in more ways than were tried. So the values that this is likeliest to change aren't given, and the others are for the structures that were found."]}, "run_times": {"this_property": ["Our DFT code, r²SCAN single point, 6 runs: from 5 s (8 atoms, 128 k-points) to 77 s (96 atoms, 1 k-point) on 4 vCPUs, summing to 3.6 min.", "Our DFT code, HSE06 single point with band energies (8 atoms, 147 k-points, bands at 3 k-points): 23 s on 16 vCPUs (AMD EPYC).", "Our DFT code, r²SCAN single point with band energies, 2 runs (8 atoms, 288 k-points): 6 s (bands at 22 k-points) and 7 s (bands at 4 k-points) on 4 vCPUs.", "Our DFT code, r²SCAN DFPT Γ-point phonons, permittivity and Born charges with their ground state (8 atoms, 128 k-points, further k-points of its own for the field's response): 21 s on 4 vCPUs (AMD EPYC).", "pydefect, finite-size charge corrections, 19 runs: 2 to 4 s each on 4 vCPUs, summing to 45 s.", "Its runs, timed or not, include those on the perfect crystal, and any on an element, but not those behind its hull of competing phases."]}}